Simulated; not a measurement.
{"formula": "Bi2WO4(TeO3)2", "space_group": "C2/c", "property": "point defect", "of": {"defect": "Te on Bi's site"}, "method": {"name": "r²SCAN+rVV10 supercell at one k-point, searched from several starting structures in PBEsol, corrected for its size, and set against HSE06's band edges", "program": "VASP 6.6.1, with our DFT code for the band edges and the permittivity, and pydefect 0.10.1 for the correction"}, "notes": ["Charges from +1 to −3 were calculated, in a supercell of 90 atoms whose images lie 10.4 Å apart. There, at one mean-value k-point, away from Γ, VASP relaxed 20 defect structures with PBEsol, and then, with r²SCAN+rVV10, the best at each charge that the defect held. A relaxation stops, often at its first step in the second functional, once it is predicted to gain under 4 meV more in the first or 8 meV in the second, and that gain is counted. One that runs out of steps may have up to 50 meV left. The size correction (after Kumagai and Oba) uses a static permittivity of 17 to 32 by axis.", "Only the nearest neighbours are listed, so longer bonds may be left out. In such a compound of Bi and W, HSE06's gap may be too wide as well as too narrow, and the levels' depths err with it. The edges' error also passes into the formation energies of charged states, and of those with a shallow or localised carrier.", "The remaining notes are on the crystal's structure and ground state.", "Without spin–orbit coupling, a wide gap in r²SCAN+rVV10 of an oxide of Bi is typically within about 10% of the measured edge of absorption.", "With spin–orbit coupling a gap in r²SCAN+rVV10 is usually too narrow, so it needn't be nearer the real one than the gap without."], "caution": "The crystal's structure or ground state is in some doubt; see the notes after the results.", "values": {"host_band_gap_eV": 3.9, "stable_charges": [1, -3], "transition_levels": [{"charges": "+1/-3", "above_valence_band_eV": 3.02, "below_conduction_band_eV": 0.88}], "formation_energy_with_fermi_level_at_valence_band_top_eV": {"+1": -1.62, "-1": 4.74, "-2": 7.89, "-3": 10.47}, "formation_energy_with_fermi_level_in_mid_gap_eV": 0.33, "growth_for_these_energies": {"favours_the_defect": "most", "chemical_potentials_from_elements_at_0_K_eV": {"Te": 0.0, "Bi": -1.4}, "in_equilibrium_with": ["elemental Te", "solid TeO₂ from the Materials Project", "solid Bi₂W₃O₁₀(TeO₃)₂ from the Materials Project"]}, "opposite_growth": {"chemical_potentials_from_elements_at_0_K_eV": {"Te": -0.52, "Bi": -1.46}, "in_equilibrium_with": ["solid Bi₂WO₆ from the Materials Project", "solid BiTeO₄ from the Materials Project"], "adds_to_formation_energy_eV": 0.45}, "capture_of_a_carrier": {"charge_before": -3, "captures": "hole", "zero_phonon_line_eV": 2.58, "relaxation_energy_eV": 0.85, "mean_phonon_energy_meV": 38, "huang_rhys_factor": null, "classical_barrier_to_nonradiative_capture_eV": 0.88, "emission_peak_if_radiative_eV": 1.73, "emission_width_at_300_K_eV": 0.53}}, "structure": {"cell": {"a": 12.478, "b": 5.584, "c": 12.224, "beta": 91.19}, "sites": [["Bi", "8f", 0.0921, 0.2443, 0.0463], ["W", "4e", 0, 0.8142, 0.25], ["Te", "8f", 0.1928, 0.2682, 0.3581], ["O", "8f", 0.0021, 0.0961, 0.8998], ["O", "8f", 0.0761, 0.3942, 0.4383], ["O", "8f", 0.1101, 0.3849, 0.7409], ["O", "8f", 0.1156, 0.1096, 0.2453], ["O", "8f", 0.2186, -0.0024, 0.4499]], "relaxed_in": "r²SCAN+rVV10", "starting_structure": "a calculated one from the Materials Project"}, "ground_state": {"method": "r²SCAN+rVV10", "program": "our DFT code", "energy_above_hull_meV_per_atom": 0, "magnetic_order": "none"}, "notes_on_the_results": {"notes": ["Aligned by the mean electrostatic potential, HSE06's valence-band top lies 0.50 eV below r²SCAN+rVV10's, and its conduction-band bottom 0.35 eV above r²SCAN+rVV10's, whose gap is 3.06 eV with the supercell's settings. These values leave out spin–orbit coupling, which narrows the ground state's gap by 0.27 eV. Unless it is said below, a deep level stays put while those edges move, so its depth changes by that edge's shift.", "The level (+1/−3) takes more than one electron at once (negative U), and there the charge 0 lies 0.17 eV higher with its electron self-trapped (and its self-interaction taken out), −1 lies 0.32 eV higher and −2 lies 0.45 eV higher.", "At a charge of +1, it has 6 O at 1.93 to 2.65 Å, where Bi had 6 O at 2.25 to 2.56 Å, and lies 0.4 Å off the site. At a charge of −3, it has 2 O at 2.23 to 2.39 Å, where Bi had 6 O at 2.25 to 2.56 Å (of which 5 O are now 2.91 to 3.54 Å away), and lies 1.4 Å off the site, and one O atom has moved 0.8 Å off its site.", "At a charge of −1 it or the atoms near it can rearrange, but the best such structure that was found misses being stable by 0.32 eV where it comes nearest: it has 4 O at 2.15 to 2.46 Å, where Bi had 6 O at 2.25 to 2.56 Å (of which 3 O are now 2.94 to 3.13 Å away), and lies 0.7 Å off the site.", "At a charge of −3 the defect can capture a hole from the valence-band top, which frees 2.58 eV. The atoms then move, by 6.8 amu^½ Å in mass-weighted distance, and give 0.85 eV to phonons, so the emission peaks at 1.73 eV. Of that relaxation, 0.22 eV is the correction for the cell's size, mostly for the ions' polarisation beyond it. The motion and its forces are only those within the cell. By the forces that set off that motion, the phonons' mean energy is 38 meV, and so the Huang–Rhys factor is 22. That makes the band 0.42 eV wide at half its height in the cold, and 0.53 eV at 300 K. The two states' parabolas cross 0.88 eV up, which is the classical barrier to capture without light. Any error in HSE06's gap passes into these energies. This capture is at the level (−2/−3), 2.58 eV above the valence-band top and 1.33 eV below the conduction-band bottom. That isn't among the levels above, since the state at a charge of −2 misses being stable by 0.45 eV where it comes nearest. In that state, with one unpaired electron and 64% of the atoms' spin on one Te, it has 3 O at 2.17 to 2.61 Å, where Bi had 6 O at 2.25 to 2.56 Å (of which 4 O are now 2.81 to 3.26 Å away), and lies 1.0 Å off the site. Stiff modes rule the phonons' mean energy, and far softer ones the atoms' motion, so that Huang–Rhys factor can't be trusted. In our tests in GaN, this method's emission peaks were 0.15 to 0.9 eV too low.", "With the Fermi level at the valence-band top, the formation energy is 1.57 eV at a charge of 0. By these runs that charge is never stable.", "O₂ is taken as no richer than at 1000 K and 1 bar, and all else is at 0 K. With the Fermi level less than 1.62 eV above the valence-band top, or less than 0.42 eV below the conduction-band bottom, its energy is below zero, so it would form until it had pushed the Fermi level back.", "The remaining notes are on the crystal's structure and ground state.", "The ground state's band edges weren't searched for again with spin–orbit coupling, so its gap with that may be too wide."], "on_the_method": {"known_error": "This sort of defect wasn't checked systematically, but donors' levels deeper than 0.1 eV were 0.4 eV from measured ones on average, and anion vacancies' 0.6 eV; formation energies were 0.5 eV off for Schottky and Frenkel pairs, nearly all in halides, and a like calculation of neutral oxygen vacancies was 0.8 eV off."}}, "run_times": {"this_property": ["Our DFT code, r²SCAN single point (30 atoms, 24 k-points): 17 s on 4 vCPUs (AMD EPYC).", "Our DFT code, r²SCAN single point (30 atoms, 108 k-points): 17 s on 16 vCPUs (AMD EPYC).", "Our DFT code, r²SCAN single point with band energies, 2 runs (30 atoms, 24 k-points): 10 s (bands at 44 k-points) and 10 s (bands at 12 k-points) on 16 vCPUs (AMD EPYC).", "Our DFT code, HSE06 single point with band energies (30 atoms, 24 k-points, bands at 1 k-point): 2.9 min on 16 vCPUs (AMD EPYC).", "Our DFT code, r²SCAN single point with band energies (30 atoms, 60 k-points, bands at 4 k-points): 19 s on 16 vCPUs (Intel Xeon).", "Our DFT code, r²SCAN DFPT Γ-point phonons, permittivity and Born charges with their ground state (30 atoms, 24 k-points, further k-points of its own for the field's response): 1.8 min on 16 vCPUs (Intel Xeon).", "pydefect, finite-size charge corrections, 31 runs: 2 to 4 s each on 4 vCPUs, summing to 69 s.", "Its runs, timed or not, include those on the perfect crystal, and any on an element, but not those behind its hull of competing phases."]}}